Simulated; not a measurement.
{"formula": "Ti3Co2Al", "space_group": "P4/mmm", "property": "Bader charges", "method": {"name": "r²SCAN, with Bader's analysis of the density", "program": "our DFT code", "known_error": "In our tests on over 100 crystals, our DFT code's and VASP's mean charges of an element differed by 0.01 e in the median, and by about 0.3 e at most, in perchlorates, where our DFT code's match a calculation with all the electrons."}, "notes": ["Sites are numbered by element in the order of the structure's list, and are given only where an element's atoms differ by 0.05 e or more.", "A Bader charge is not an oxidation state: in a salt it's usually smaller, and in an alloy it also counts how the atoms share the space.", "Our own script averages the atoms' charges, and gives any maximum of the density on a bond between two like atoms of a non-metal or metalloid to those atoms.", "Electrons between the atoms, as in an electride, count as an atom's unless the density has a maximum there.", "The remaining notes are on the crystal's structure and ground state.", "r²SCAN puts the magnetic metals Cr, Fe and Co too low in energy beside many of their compounds, so one that has been made can seem unstable, most of all where that element is among its competing phases.", "r²SCAN can give a metal moments that are too large, or that the real one lacks, and can choose the wrong order."], "values": {"mean_charges_e": {"Ti": 1.14, "Co": -1.3, "Al": -0.83}, "charges_of_unlike_sites_e": {"Ti1": 1.31, "Ti2": 1.06}, "mean_basin_volumes_Å3": {"Ti": 10.9, "Co": 17.0, "Al": 19.1}}, "structure": {"cell": {"a": 3.014, "c": 9.426}, "sites": [["Ti", "1a", 0, 0, 0], ["Ti", "2g", 0, 0, 0.313], ["Co", "2h", 0.5, 0.5, 0.1585], ["Al", "1d", 0.5, 0.5, 0.5]], "relaxed_in": "r²SCAN", "starting_structure": "a guess, made by putting other elements into a known structure and scaling its cell"}, "ground_state": {"method": "r²SCAN", "program": "our DFT code", "energy_above_hull_meV_per_atom": 48, "magnetic_order": "ferromagnetic"}, "run_times": {"this_property": ["Our DFT code, r²SCAN single point with Bader charges (6 atoms, 1,024 k-points, spin-polarised): 40 s on 4 vCPUs (AMD EPYC)."]}}